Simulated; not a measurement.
{"formula": "FeAl6Si2", "space_group": "P-62m", "property": "magnetic moments under pressure", "method": {"name": "r²SCAN, from cells of slightly less and more volume with the shape and atoms relaxed, at 0 K", "program": "dft", "known_error": "In our tests of r²SCAN on three strongly magnetic metals, the net moment's fall with pressure was within 12% of the measured one in two of them, but three times too small in YFe₂, and in 29 crystals whose d ln m/d ln V was 1 or more, another meta-GGA found no magnetic order in half, and typically differed by a factor of two in the rest."}, "notes": ["The remaining notes are on the crystal's structure and ground state.", "r²SCAN puts the magnetic metals Cr, Fe and Co too low in energy beside many of their compounds, so one that has been made can seem unstable, most of all where that element is among its competing phases.", "r²SCAN can give a metal moments that are too large, or that the real one lacks, and can choose the wrong order."], "structure": {"cell": {"a": 6.655, "c": 3.558}, "sites": [["Fe", "1a", 0, 0, 0], ["Al", "3f", 0.3741, 0, 0], ["Al", "3g", 0.7475, 0, 0.5], ["Si", "2d", "1/3", "2/3", 0.5]], "relaxed_in": "r²SCAN", "starting_structure": "a calculated one from the Alexandria database"}, "values": {"log_moment_slope_with_log_volume": 2.36, "hydrostatic_bulk_modulus_GPa": 101}, "ground_state": {"method": "r²SCAN", "program": "dft", "energy_above_hull_meV_per_atom": 94, "magnetic_order": "antiferromagnetic"}, "notes_on_the_results": {"notes": ["With 2% less and more volume (steps of 0.02 in ln V), and the shape and atoms relaxed, in the same magnetic order, the pressure changes by +2.10 and −1.92 GPa, which is a bulk modulus of 101 GPa. Each 1% of volume changes a by 0.28% and c by 0.45%.", "The integral of the spin density's size, which is 0.15 μB per atom, changes by −4.66% when squeezed and by +4.79% when stretched, so d ln m/d ln V is 2.36."]}, "run_times": {"this_property": ["r²SCAN relaxation in a fixed cell, 8 runs (18 atoms, 360 k-points, spin-polarised): from 43 s (2 steps) to 68 s (4 steps) on 16 vCPUs (AMD EPYC), summing to 7.3 min."]}}